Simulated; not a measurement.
{"formula": "Tl3CaCu2F9", "space_group": "P-3m1", "property": "band gap", "method": {"name": "HSE06, without phonons or spin–orbit coupling", "program": "dft", "known_error": "In our tests on 44 magnetic insulators of 3d metals, HSE06 missed the measured gap, mostly an edge of absorption, by 0.7 eV on average, and was usually too wide."}, "notes": ["The least direct gap is taken within one spin.", "Spin–orbit coupling, which is left out, may narrow this gap.", "In our tests on 202 insulators with thallium, it took 0.15 eV off the gap in the median, and up to 1.0.", "HSE06's band edges were sought on its k-mesh, at points where the ground state's bands lie at or near their edges, and where its own levels pointed to a narrower gap. So a place that symmetry doesn't fix is usually taken from those bands, and is only rough.", "Excitations within a partly filled d shell can absorb light far below this gap.", "HSE06 with spin–orbit coupling isn't set up here for magnets.", "Coordinates of k are in the reciprocal axes of the conventional cell.", "The remaining notes are on the crystal's structure and ground state.", "Without a U, r²SCAN can turn an insulating oxide or halide with moments into a metal.", "r²SCAN can give a metal moments that are too large, or that the real one lacks, and can choose the wrong order."], "caution": "Some of these results are doubtful; see the notes after them.", "values": {"band_gap_eV": 3.38, "gap_type": "indirect", "valence_top_at": "M", "conduction_bottom_at": "near k = (0, 0.4, 0.25)", "least_direct_gap_eV": 3.44, "least_direct_gap_at": "near k = (0.4, 0.2, 0)", "band_gap_with_spin_orbit_eV": null, "sizes_of_the_largest_moments_within_atomic_spheres_μB": {"Cu": 0.86}}, "structure": {"cell": {"a": 5.925, "c": 7.311}, "sites": [["Tl", "1a", 0, 0, 0], ["Tl", "2d", "1/3", "2/3", 0.3231], ["Ca", "1b", 0, 0, 0.5], ["Cu", "2d", "1/3", "2/3", 0.8451], ["F", "3e", 0.5, 0, 0], ["F", "6i", 0.1745, 0.8255, 0.683]], "relaxed_in": "r²SCAN", "starting_structure": "a calculated one from the Alexandria database"}, "ground_state": {"method": "r²SCAN", "program": "dft", "energy_above_hull_meV_per_atom": 47, "band_gap_eV": 0.0, "band_gap_with_spin_orbit_eV": 0.0, "magnetic_order": "ferromagnetic", "kind_of_order_is_decided_in_this_method": false}, "notes_on_the_results": {"notes": ["Both edges belong to the minority spin.", "HSE06's state is the lower of two that were found with the d or f orbitals filled differently, by 85 meV per atom.", "The structure was relaxed as a metal's, since r²SCAN leaves it no gap.", "The remaining notes are on the crystal's structure and ground state.", "The magnetic order is undecided, since the lowest states are too close to rank with confidence.", "The Cu ions lie on a symmetry axis and, by a rough count from the net moment, may have their d level partly filled, and no run started from a Jahn–Teller distortion that alternates from ion to ion. So r²SCAN could have missed a gap that needs such a distortion, or an order of the orbitals or charges."]}, "run_times": {"this_property": ["HSE06 single point with band energies (15 atoms, 100 k-points, bands at 8 k-points, spin-polarised): 7.4 min on 16 vCPUs (Intel Xeon).", "PBEsol+U single point, 6 runs (15 atoms, 18 k-points, spin-polarised): 9 to 24 s each on 4 vCPUs (Intel Xeon), summing to 2.0 min.", "PBEsol+U search for the lowest filling of the orbitals (15 atoms, 18 k-points, spin-polarised, light settings): 4.8 min on 4 vCPUs (Intel Xeon).", "HSE06 single point with band energies (15 atoms, 100 k-points, bands at 8 k-points, spin-polarised): 2.6 min on 32 vCPUs (Intel Xeon).", "Together these used 3.8 vCPU-hours."]}}